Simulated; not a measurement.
{"formula": "Cs2SnTeSe2", "space_group": "C2/m", "property": "electric field gradients and quadrupole couplings", "method": {"name": "r²SCAN+rVV10", "program": "dft", "known_error": "In our tests on 74 crystals, 83 quadrupole couplings of various elements lay typically 10% from the measured ones, and within 25% four times in five, though small ones can be far off."}, "notes": ["The gradients are for atoms at rest. Vzz is the tensor's principal value of largest size. A coupling is the size of eQVzz/h, for the isotope's tabulated quadrupole moment Q (Stone, IAEA, INDC(NDS)-0833, 2021). A site's number counts its element's sites in the structure's order.", "Spin–orbit coupling is left out, which can move the gradients at and beside Sn and Te. In our tests it moved some heavy elements' by next to nothing, and Bi's in Bi₂Se₃ by over half.", "The remaining notes are on the crystal's structure and ground state.", "The gap in r²SCAN+rVV10 is typically 20 to 30% too narrow, by our tests."], "caution": "Some of these results are doubtful; see the notes after them.", "values": {"sites": {"Cs1": {"Vzz_1e21_V_per_m2": 5.04, "asymmetry": 0.37, "Vzz_axis": "at 53° to its shortest bond (to Se)", "isotope": "133Cs", "quadrupole_coupling_size_MHz": 0.418, "highest_NQR_line_MHz": 0.088}, "Cs2": {"Vzz_1e21_V_per_m2": 6.54, "asymmetry": 0.25, "Vzz_axis": "at 43° to its shortest bond (to Se)", "isotope": "133Cs", "quadrupole_coupling_size_MHz": 0.542, "highest_NQR_line_MHz": 0.116}, "Sn": {"Vzz_1e21_V_per_m2": -11.7, "asymmetry": 0.85}, "Te": {"Vzz_1e21_V_per_m2": 60.7, "asymmetry": 0.1}, "Se1": {"Vzz_1e21_V_per_m2": -30.8, "asymmetry": 0.38}, "Se2": {"Vzz_1e21_V_per_m2": 38.0, "asymmetry": 0.12}}}, "structure": {"cell": {"a": 15.171, "b": 7.649, "c": 10.713, "beta": 124.66}, "sites": [["Cs", "4i", 0.0955, 0, 0.3571], ["Cs", "4i", 0.3215, 0, 0.1978], ["Sn", "4i", 0.3814, 0, 0.8136], ["Te", "4i", 0.188, 0, 0.7678], ["Se", "4g", 0, 0.2486, 0], ["Se", "4i", 0.3875, 0, 0.5877]], "relaxed_in": "r²SCAN+rVV10", "starting_structure": "a calculated one, made by putting other elements into a structure from the Materials Project or the Crystallography Open Database and relaxing it with the learned potential PET-OMat"}, "ground_state": {"method": "r²SCAN+rVV10", "program": "dft", "energy_above_hull_meV_per_atom": 14, "magnetic_order": "none"}, "notes_on_the_results": {"notes": ["Where the asymmetry is near 1, Vzz's sign and axis say little.", "The remaining notes are on the crystal's structure and ground state.", "The crystal lies 14 meV per atom above another structure of this formula, one from OQMD in space group C2/m too but with its atoms arranged differently."]}, "run_times": {"this_property": ["r²SCAN+rVV10 single point with electric field gradients (12 atoms, 96 k-points): 18 s on 16 vCPUs (Intel Xeon)."]}}